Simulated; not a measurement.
{"series": "on several surfaces: Sb(OEt)₃ binds at X–H and loses OEt as EtOH", "what_changes": "the surface", "about": "These values are gathered from the members' own records, and the series may have further members that aren't given here. A pair of members is compared in the methods that have both. The methods disagree on it if two put it in opposite orders, each by more than any stated margin, and it's otherwise too close to tell if one is within that margin. Signs are counted likewise. A percentage is null where the mean size is within the margin. Agreement between methods doesn't show that they're right.", "quantities": [{"quantity": "the barrier from the lowest earlier minimum on the surface to the saddle, in eV"}, {"quantity": "the largest rise on the whole way from the reactants to the products, any desorption included, in eV", "methods_and_checks": [{"for": ["Si(100)-(2×1), with one H on each dimer atom"], "about": "Plane-wave PAW DFT on slabs in the DFT code, with no zero-point terms. A learned potential proposed the structures, r²SCAN+rVV10 converged them, and any other method is a single point on those. This sort of step hasn't been checked against measurements. Where 17 of our saddles' energies from the gas were set against experiments, mostly for small molecules on silicon and metals, r²SCAN+rVV10 was off by 0.38 eV on average (70% of their mean size), and too low in 16. On the same structures the error was 0.30 eV (55%) in rev-vdW-DF2, 0.28 eV (51%) in RPBE. RPBE has no dispersion term, so can put a state that dispersion binds, as it does a large adsorbed molecule, far too high. The methods' agreement is therefore also counted without it."}, {"for": ["hydroxylated monoclinic HfO₂(-111), with 2.3 terminal OH and 2.3 bridging OH per nm²", "hydroxylated α-Al₂O₃(0001), with 15.3 bridging OH per nm²"], "about": "Plane-wave PAW DFT on slabs in the DFT code, with no zero-point terms. A learned potential proposed the structures, r²SCAN+rVV10 converged them, and any other method is a single point on those. This sort of step missed our check against measurements. Against 4 measured apparent activation energies, of silanes with silica's OH and of water with Al–CH₃, with zero-point terms added, r²SCAN+rVV10 was off by 0.27 eV on average (31% of their mean size), and too low in 2. On the same structures the error was 0.26 eV (30%) in HSE06-D3(BJ), 0.28 eV (33%) in rev-vdW-DF2, 0.48 eV (56%) in RPBE. Of 5 differences over 0.3 eV between those cases, r²SCAN+rVV10 had the right sign in 3, and was off by 0.45 eV (55%) on average. One reference was measured in supercritical CO₂, and one is our slope through two measured rates. No barrier of a metal precursor, or on a nitride, was checked. As a rough test of energies, one molecule's ligand exchanges in r²SCAN+rVV10 released this share of a whole cycle's measured heat, which includes the film's condensation: 72% for Al₂O₃. RPBE has no dispersion term, so can put a state that dispersion binds, as it does a large adsorbed molecule, far too high. The methods' agreement is therefore also counted without it."}, {"for": ["α-cristobalite SiO₂(101) with 4.9 single silanols per nm²", "β-Si₃N₄(0001) with 6.0 NH₂ and 6.0 NH per nm²"], "about": "Plane-wave PAW DFT on slabs in the DFT code, with no zero-point terms. A learned potential proposed the structures, r²SCAN+rVV10 converged them, and any other method is a single point on those. This sort of step missed our check against measurements. Against 4 measured apparent activation energies, of silanes with silica's OH and of water with Al–CH₃, with zero-point terms added, r²SCAN+rVV10 was off by 0.27 eV on average (31% of their mean size), and too low in 2. On the same structures the error was 0.26 eV (30%) in HSE06-D3(BJ), 0.28 eV (33%) in rev-vdW-DF2, 0.48 eV (56%) in RPBE. Of 5 differences over 0.3 eV between those cases, r²SCAN+rVV10 had the right sign in 3, and was off by 0.45 eV (55%) on average. One reference was measured in supercritical CO₂, and one is our slope through two measured rates. No barrier of a metal precursor, or on a nitride, was checked. As a rough test of energies, one molecule's ligand exchanges in r²SCAN+rVV10 released this share of a whole cycle's measured heat, which includes the film's condensation: 72% for Al₂O₃. RPBE has no dispersion term, so can put a state that dispersion binds, as it does a large adsorbed molecule, far too high. The methods' agreement is therefore also counted without it. A value “on a cluster” is a hybrid's on the slab, corrected to the named method on a cluster that is cut from it, and so isn't independent of that hybrid's."}], "members": [{"member": "Si(100)-(2×1), with one H on each dimer atom", "note": "Its own record lists a doubt.", "r²SCAN+rVV10": 0.91, "HSE06-D3(BJ)": 0.84, "rev-vdW-DF2": 0.8, "RPBE": 1.43, "ωB97M-V": 1.11}, {"member": "hydroxylated monoclinic HfO₂(-111), with 2.3 terminal OH and 2.3 bridging OH per nm²", "note": "Its own record lists a doubt. Its largest rise ends at a product far above its lowest.", "r²SCAN+rVV10": 1.36, "HSE06-D3(BJ)": 1.27, "rev-vdW-DF2": 1.17, "RPBE": 0.43, "ωB97M-V": 1.3}, {"member": "hydroxylated α-Al₂O₃(0001), with 15.3 bridging OH per nm²", "r²SCAN+rVV10": 0.81, "HSE06-D3(BJ)": 0.85, "rev-vdW-DF2": 0.78, "RPBE": 1.03, "ωB97M-V": 0.91}, {"member": "α-cristobalite SiO₂(101) with 4.9 single silanols per nm²", "note": "Its own record lists a doubt.", "r²SCAN+rVV10": 0.87, "CCSD(T) on a cluster": 0.82, "HSE06-D3(BJ)": 0.8, "rev-vdW-DF2": 0.79, "RPBE": 0.69, "ωB97M-V": 0.86}, {"member": "β-Si₃N₄(0001) with 6.0 NH₂ and 6.0 NH per nm²", "r²SCAN+rVV10": 0.84, "CCSD(T) on a cluster": 0.96, "HSE06-D3(BJ)": 0.95, "rev-vdW-DF2": 0.84, "RPBE": 1.59, "ωB97M-V": 0.98}], "agreement": {"margin": 0.03, "all methods but RPBE and CCSD(T) on a cluster": {"on_each_member's_sign": {"agree": 5, "disagree": 0}, "on_each_pair's_order": {"agree": 4, "disagree": 2, "too_close_to_tell": 4}}, "all methods": {"on_each_member's_sign": {"agree": 5, "disagree": 0}, "on_each_pair's_order": {"agree": 0, "disagree": 6, "too_close_to_tell": 4}}, "HSE06-D3(BJ) against r²SCAN+rVV10": {"on_each_member's_sign": {"agree": 5, "disagree": 0}, "on_each_pair's_order": {"agree": 5, "disagree": 2, "too_close_to_tell": 3}, "mean_difference": -0.016, "mean_absolute_difference_as_percent_of_the_mean_size": 7.9, "mean_absolute_difference_in_changes_between_members_as_percent_of_their_mean_size": 43.6}, "rev-vdW-DF2 against r²SCAN+rVV10": {"on_each_member's_sign": {"agree": 5, "disagree": 0}, "on_each_pair's_order": {"agree": 4, "disagree": 1, "too_close_to_tell": 5}, "mean_difference": -0.082, "mean_absolute_difference_as_percent_of_the_mean_size": 8.6, "mean_absolute_difference_in_changes_between_members_as_percent_of_their_mean_size": 39.3}, "ωB97M-V against r²SCAN+rVV10": {"on_each_member's_sign": {"agree": 5, "disagree": 0}, "on_each_pair's_order": {"agree": 7, "disagree": 1, "too_close_to_tell": 2}, "mean_difference": 0.074, "mean_absolute_difference_as_percent_of_the_mean_size": 10.6, "mean_absolute_difference_in_changes_between_members_as_percent_of_their_mean_size": 57.3}, "RPBE against r²SCAN+rVV10": {"on_each_member's_sign": {"agree": 5, "disagree": 0}, "on_each_pair's_order": {"agree": 2, "disagree": 6, "too_close_to_tell": 2}, "mean_difference": 0.076, "mean_absolute_difference_as_percent_of_the_mean_size": 54.3, "mean_absolute_difference_in_changes_between_members_as_percent_of_their_mean_size": 347.0}, "CCSD(T) on a cluster against r²SCAN+rVV10": {"on_each_member's_sign": {"agree": 2, "disagree": 0}, "on_each_pair's_order": {"agree": 0, "disagree": 0, "too_close_to_tell": 1}, "mean_difference": 0.035, "mean_absolute_difference_as_percent_of_the_mean_size": 9.9, "mean_absolute_difference_in_changes_between_members_as_percent_of_their_mean_size": 566.7}}}, {"quantity": "the saddle's energy from the gas, in eV"}, {"quantity": "the adsorption energy, in eV", "methods_and_checks": [{"for": ["Si(100)-(2×1), with one H on each dimer atom"], "about": "Plane-wave PAW DFT on slabs in the DFT code, with no zero-point terms. A learned potential proposed the structures, r²SCAN+rVV10 converged them, and any other method is a single point on those. This sort of step hasn't been checked against measurements. Where 17 of our saddles' energies from the gas were set against experiments, mostly for small molecules on silicon and metals, r²SCAN+rVV10 was off by 0.38 eV on average (70% of their mean size), and too low in 16. On the same structures the error was 0.30 eV (55%) in rev-vdW-DF2, 0.28 eV (51%) in RPBE. RPBE has no dispersion term, so can put a state that dispersion binds, as it does a large adsorbed molecule, far too high. The methods' agreement is therefore also counted without it."}, {"for": ["hydroxylated monoclinic HfO₂(-111), with 2.3 terminal OH and 2.3 bridging OH per nm²", "hydroxylated α-Al₂O₃(0001), with 15.3 bridging OH per nm²"], "about": "Plane-wave PAW DFT on slabs in the DFT code, with no zero-point terms. A learned potential proposed the structures, r²SCAN+rVV10 converged them, and any other method is a single point on those. This sort of step missed our check against measurements. Against 4 measured apparent activation energies, of silanes with silica's OH and of water with Al–CH₃, with zero-point terms added, r²SCAN+rVV10 was off by 0.27 eV on average (31% of their mean size), and too low in 2. On the same structures the error was 0.26 eV (30%) in HSE06-D3(BJ), 0.28 eV (33%) in rev-vdW-DF2, 0.48 eV (56%) in RPBE. Of 5 differences over 0.3 eV between those cases, r²SCAN+rVV10 had the right sign in 3, and was off by 0.45 eV (55%) on average. One reference was measured in supercritical CO₂, and one is our slope through two measured rates. No barrier of a metal precursor, or on a nitride, was checked. As a rough test of energies, one molecule's ligand exchanges in r²SCAN+rVV10 released this share of a whole cycle's measured heat, which includes the film's condensation: 72% for Al₂O₃. RPBE has no dispersion term, so can put a state that dispersion binds, as it does a large adsorbed molecule, far too high. The methods' agreement is therefore also counted without it."}, {"for": ["α-cristobalite SiO₂(101) with 4.9 single silanols per nm²", "β-Si₃N₄(0001) with 6.0 NH₂ and 6.0 NH per nm²"], "about": "Plane-wave PAW DFT on slabs in the DFT code, with no zero-point terms. A learned potential proposed the structures, r²SCAN+rVV10 converged them, and any other method is a single point on those. This sort of step missed our check against measurements. Against 4 measured apparent activation energies, of silanes with silica's OH and of water with Al–CH₃, with zero-point terms added, r²SCAN+rVV10 was off by 0.27 eV on average (31% of their mean size), and too low in 2. On the same structures the error was 0.26 eV (30%) in HSE06-D3(BJ), 0.28 eV (33%) in rev-vdW-DF2, 0.48 eV (56%) in RPBE. Of 5 differences over 0.3 eV between those cases, r²SCAN+rVV10 had the right sign in 3, and was off by 0.45 eV (55%) on average. One reference was measured in supercritical CO₂, and one is our slope through two measured rates. No barrier of a metal precursor, or on a nitride, was checked. As a rough test of energies, one molecule's ligand exchanges in r²SCAN+rVV10 released this share of a whole cycle's measured heat, which includes the film's condensation: 72% for Al₂O₃. RPBE has no dispersion term, so can put a state that dispersion binds, as it does a large adsorbed molecule, far too high. The methods' agreement is therefore also counted without it. A value “on a cluster” is a hybrid's on the slab, corrected to the named method on a cluster that is cut from it, and so isn't independent of that hybrid's."}], "members": [{"member": "Si(100)-(2×1), with one H on each dimer atom", "note": "Its own record lists a doubt.", "r²SCAN+rVV10": -0.59, "HSE06-D3(BJ)": -0.82, "rev-vdW-DF2": -0.54, "RPBE": 0.54, "ωB97M-V": -0.73}, {"member": "hydroxylated monoclinic HfO₂(-111), with 2.3 terminal OH and 2.3 bridging OH per nm²", "note": "Its own record lists a doubt. In its adsorbed state a bond of the surface's own has already changed. Its largest rise ends at a product far above its lowest.", "r²SCAN+rVV10": -2.5, "HSE06-D3(BJ)": -2.61, "rev-vdW-DF2": -2.09, "RPBE": -0.21, "ωB97M-V": -2.5}, {"member": "hydroxylated α-Al₂O₃(0001), with 15.3 bridging OH per nm²", "r²SCAN+rVV10": -1.4, "HSE06-D3(BJ)": -1.56, "rev-vdW-DF2": -1.26, "RPBE": 0.17, "ωB97M-V": -1.4}, {"member": "α-cristobalite SiO₂(101) with 4.9 single silanols per nm²", "note": "Its own record lists a doubt.", "r²SCAN+rVV10": -1.32, "CCSD(T) on a cluster": -1.31, "HSE06-D3(BJ)": -1.34, "rev-vdW-DF2": -1.18, "RPBE": 0.03, "ωB97M-V": -1.31}, {"member": "β-Si₃N₄(0001) with 6.0 NH₂ and 6.0 NH per nm²", "r²SCAN+rVV10": -1.01, "CCSD(T) on a cluster": -1.05, "HSE06-D3(BJ)": -1.16, "rev-vdW-DF2": -0.86, "RPBE": 0.44, "ωB97M-V": -1.07}], "agreement": {"margin": 0.03, "all methods but RPBE and CCSD(T) on a cluster": {"on_each_member's_sign": {"agree": 5, "disagree": 0}, "on_each_pair's_order": {"agree": 10, "disagree": 0}}, "all methods": {"on_each_member's_sign": {"agree": 1, "disagree": 3, "too_close_to_tell": 1}, "on_each_pair's_order": {"agree": 9, "disagree": 1}}, "HSE06-D3(BJ) against r²SCAN+rVV10": {"on_each_member's_sign": {"agree": 5, "disagree": 0}, "on_each_pair's_order": {"agree": 10, "disagree": 0}, "mean_difference": -0.134, "mean_absolute_difference_as_percent_of_the_mean_size": 9.8, "mean_absolute_difference_in_changes_between_members_as_percent_of_their_mean_size": 11.2}, "rev-vdW-DF2 against r²SCAN+rVV10": {"on_each_member's_sign": {"agree": 5, "disagree": 0}, "on_each_pair's_order": {"agree": 10, "disagree": 0}, "mean_difference": 0.178, "mean_absolute_difference_as_percent_of_the_mean_size": 13.0, "mean_absolute_difference_in_changes_between_members_as_percent_of_their_mean_size": 17.3}, "ωB97M-V against r²SCAN+rVV10": {"on_each_member's_sign": {"agree": 5, "disagree": 0}, "on_each_pair's_order": {"agree": 10, "disagree": 0}, "mean_difference": -0.038, "mean_absolute_difference_as_percent_of_the_mean_size": 3.1, "mean_absolute_difference_in_changes_between_members_as_percent_of_their_mean_size": 8.6}, "RPBE against r²SCAN+rVV10": {"on_each_member's_sign": {"agree": 1, "disagree": 3, "too_close_to_tell": 1}, "on_each_pair's_order": {"agree": 9, "disagree": 1}, "mean_difference": 1.56, "mean_absolute_difference_as_percent_of_the_mean_size": 114.2, "mean_absolute_difference_in_changes_between_members_as_percent_of_their_mean_size": 60.3}, "CCSD(T) on a cluster against r²SCAN+rVV10": {"on_each_member's_sign": {"agree": 2, "disagree": 0}, "on_each_pair's_order": {"agree": 1, "disagree": 0}, "mean_difference": -0.015, "mean_absolute_difference_as_percent_of_the_mean_size": 2.1, "mean_absolute_difference_in_changes_between_members_as_percent_of_their_mean_size": 16.1}}}, {"quantity": "the reaction energy, in eV", "methods_and_checks": [{"for": ["Si(100)-(2×1), with one H on each dimer atom"], "about": "Plane-wave PAW DFT on slabs in the DFT code, with no zero-point terms. A learned potential proposed the structures, r²SCAN+rVV10 converged them, and any other method is a single point on those. This sort of step hasn't been checked against measurements. Where 17 of our saddles' energies from the gas were set against experiments, mostly for small molecules on silicon and metals, r²SCAN+rVV10 was off by 0.38 eV on average (70% of their mean size), and too low in 16. On the same structures the error was 0.30 eV (55%) in rev-vdW-DF2, 0.28 eV (51%) in RPBE. RPBE has no dispersion term, so can put a state that dispersion binds, as it does a large adsorbed molecule, far too high. The methods' agreement is therefore also counted without it."}, {"for": ["hydroxylated monoclinic HfO₂(-111), with 2.3 terminal OH and 2.3 bridging OH per nm²", "hydroxylated α-Al₂O₃(0001), with 15.3 bridging OH per nm²"], "about": "Plane-wave PAW DFT on slabs in the DFT code, with no zero-point terms. A learned potential proposed the structures, r²SCAN+rVV10 converged them, and any other method is a single point on those. This sort of step missed our check against measurements. Against 4 measured apparent activation energies, of silanes with silica's OH and of water with Al–CH₃, with zero-point terms added, r²SCAN+rVV10 was off by 0.27 eV on average (31% of their mean size), and too low in 2. On the same structures the error was 0.26 eV (30%) in HSE06-D3(BJ), 0.28 eV (33%) in rev-vdW-DF2, 0.48 eV (56%) in RPBE. Of 5 differences over 0.3 eV between those cases, r²SCAN+rVV10 had the right sign in 3, and was off by 0.45 eV (55%) on average. One reference was measured in supercritical CO₂, and one is our slope through two measured rates. No barrier of a metal precursor, or on a nitride, was checked. As a rough test of energies, one molecule's ligand exchanges in r²SCAN+rVV10 released this share of a whole cycle's measured heat, which includes the film's condensation: 72% for Al₂O₃. RPBE has no dispersion term, so can put a state that dispersion binds, as it does a large adsorbed molecule, far too high. The methods' agreement is therefore also counted without it."}, {"for": ["α-cristobalite SiO₂(101) with 4.9 single silanols per nm²", "β-Si₃N₄(0001) with 6.0 NH₂ and 6.0 NH per nm²"], "about": "Plane-wave PAW DFT on slabs in the DFT code, with no zero-point terms. A learned potential proposed the structures, r²SCAN+rVV10 converged them, and any other method is a single point on those. This sort of step missed our check against measurements. Against 4 measured apparent activation energies, of silanes with silica's OH and of water with Al–CH₃, with zero-point terms added, r²SCAN+rVV10 was off by 0.27 eV on average (31% of their mean size), and too low in 2. On the same structures the error was 0.26 eV (30%) in HSE06-D3(BJ), 0.28 eV (33%) in rev-vdW-DF2, 0.48 eV (56%) in RPBE. Of 5 differences over 0.3 eV between those cases, r²SCAN+rVV10 had the right sign in 3, and was off by 0.45 eV (55%) on average. One reference was measured in supercritical CO₂, and one is our slope through two measured rates. No barrier of a metal precursor, or on a nitride, was checked. As a rough test of energies, one molecule's ligand exchanges in r²SCAN+rVV10 released this share of a whole cycle's measured heat, which includes the film's condensation: 72% for Al₂O₃. RPBE has no dispersion term, so can put a state that dispersion binds, as it does a large adsorbed molecule, far too high. The methods' agreement is therefore also counted without it. A value “on a cluster” is a hybrid's on the slab, corrected to the named method on a cluster that is cut from it, and so isn't independent of that hybrid's."}], "members": [{"member": "Si(100)-(2×1), with one H on each dimer atom", "note": "Its own record lists a doubt.", "r²SCAN+rVV10": -0.28, "HSE06-D3(BJ)": -0.64, "rev-vdW-DF2": -0.33, "RPBE": 0.11, "ωB97M-V": -0.34}, {"member": "hydroxylated monoclinic HfO₂(-111), with 2.3 terminal OH and 2.3 bridging OH per nm²", "note": "Its own record lists a doubt. Its largest rise ends at a product far above its lowest.", "r²SCAN+rVV10": -1.8, "HSE06-D3(BJ)": -1.97, "rev-vdW-DF2": -1.52, "RPBE": -0.51, "ωB97M-V": -1.85}, {"member": "hydroxylated α-Al₂O₃(0001), with 15.3 bridging OH per nm²", "r²SCAN+rVV10": -0.97, "HSE06-D3(BJ)": -1.22, "rev-vdW-DF2": -0.89, "RPBE": 0.15, "ωB97M-V": -1.03}, {"member": "α-cristobalite SiO₂(101) with 4.9 single silanols per nm²", "note": "Its own record lists a doubt.", "r²SCAN+rVV10": -0.96, "HSE06-D3(BJ)": -1.11, "rev-vdW-DF2": -0.88, "RPBE": -0.19, "ωB97M-V": -1.02}, {"member": "β-Si₃N₄(0001) with 6.0 NH₂ and 6.0 NH per nm²", "r²SCAN+rVV10": -0.27, "CCSD(T) on a cluster": -0.37, "HSE06-D3(BJ)": -0.49, "rev-vdW-DF2": -0.19, "RPBE": 0.35, "ωB97M-V": -0.36}], "agreement": {"margin": 0.03, "all methods but RPBE and CCSD(T) on a cluster": {"on_each_member's_sign": {"agree": 5, "disagree": 0}, "on_each_pair's_order": {"agree": 8, "disagree": 0, "too_close_to_tell": 2}}, "all methods": {"on_each_member's_sign": {"agree": 2, "disagree": 3}, "on_each_pair's_order": {"agree": 7, "disagree": 2, "too_close_to_tell": 1}}, "HSE06-D3(BJ) against r²SCAN+rVV10": {"on_each_member's_sign": {"agree": 5, "disagree": 0}, "on_each_pair's_order": {"agree": 8, "disagree": 0, "too_close_to_tell": 2}, "mean_difference": -0.23, "mean_absolute_difference_as_percent_of_the_mean_size": 26.9, "mean_absolute_difference_in_changes_between_members_as_percent_of_their_mean_size": 13.3}, "rev-vdW-DF2 against r²SCAN+rVV10": {"on_each_member's_sign": {"agree": 5, "disagree": 0}, "on_each_pair's_order": {"agree": 8, "disagree": 0, "too_close_to_tell": 2}, "mean_difference": 0.094, "mean_absolute_difference_as_percent_of_the_mean_size": 13.3, "mean_absolute_difference_in_changes_between_members_as_percent_of_their_mean_size": 17.6}, "ωB97M-V against r²SCAN+rVV10": {"on_each_member's_sign": {"agree": 5, "disagree": 0}, "on_each_pair's_order": {"agree": 8, "disagree": 0, "too_close_to_tell": 2}, "mean_difference": -0.064, "mean_absolute_difference_as_percent_of_the_mean_size": 7.5, "mean_absolute_difference_in_changes_between_members_as_percent_of_their_mean_size": 2.1}, "RPBE against r²SCAN+rVV10": {"on_each_member's_sign": {"agree": 2, "disagree": 3}, "on_each_pair's_order": {"agree": 7, "disagree": 1, "too_close_to_tell": 2}, "mean_difference": 0.838, "mean_absolute_difference_as_percent_of_the_mean_size": 97.9, "mean_absolute_difference_in_changes_between_members_as_percent_of_their_mean_size": 61.3}}}]}